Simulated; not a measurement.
{"formula": "YSc2Fe", "space_group": "P2_1/m", "property": "relaxed structure and formation energy", "method": {"name": "r²SCAN", "program": "dft", "known_error": "On magnetic metals in our tests, it missed measured formation enthalpies by 0.08 eV per atom and volumes by 2% on average. Its competing phases and elements may have used any of our builds. Put on one zero, their energies agreed within 0.13 meV per atom in nine of ten, but about one magnetic run in fifty ended in another state."}, "notes": ["A learned potential took the relaxation's first steps, and DFT finished it. No distortion of lower symmetry was looked for, except any that an order of spins or orbitals brings, so the crystal may be unstable against one.", "The hull is built from a list of measured and predicted phases of these elements, in the same method. Most of those were relaxed by a learned potential and then loosely by DFT, which in a few left the potential's cell as it was.", "In our tests the cohesive energies of 22 transition metals missed by 0.4 eV per atom on average, and a compound carries its elements' errors in proportion.", "The states at the Fermi level are averaged over about 0.1 eV.", "A label such as Y1 counts that element's sites, in the structure's order.", "Our list of phases has no other structure of this formula, so none was compared.", "r²SCAN puts the magnetic metals Cr, Fe and Co too low in energy beside many of their compounds, so one that has been made can seem unstable, most of all where that element is among its competing phases. In our tests, the formation energies of CoSb, Co₂P, Zr₂Co, HfCo₂, FeGe, FeSi and Cr₃Si lay about 0.1 to 0.2 eV per atom above measured ones, but those of Pt's alloys with Cr or Fe (CrPt₃, FePt, FePt₃ and Fe₃Pt) lay about as far below.", "A non-collinear magnetic order, of which none was calculated, may be lower.", "r²SCAN can give a metal moments that are too large, or that the real one lacks, and can choose the wrong order."], "caution": "Some of these results are doubtful; see the notes after them.", "values": {"formation_energy_eV_per_atom": 0.08, "energy_above_hull_meV_per_atom": 142, "cohesive_energy_eV_per_atom": 4.13, "band_gap_eV": 0.0, "states_at_fermi_level_per_eV_per_atom": 0.77, "unenhanced_sommerfeld_coefficient_mJ_per_K2_per_mol_of_atoms": 1.81, "density_g_per_cm3": 4.21, "volume_Å3_per_atom": 23.13, "magnetic_order": "antiferromagnetic", "kind_of_order_is_decided_in_this_method": true, "net_moment_μB_per_formula_unit": 0.0, "dimensions_of_bonding": 3, "is_polar": false, "nearest_neighbours_Å": {"Sc–Fe": 2.71, "Y–Fe": 2.77}, "neighbours": {"Y1": "3 Fe (1 at 2.77, 1 at 3.08 and 1 at 3.16 Å) and 10 Sc at 3.47 to 3.58 Å", "Y2": "3 Fe (1 at 2.83, 1 at 2.88 and 1 at 3.53 Å, the nearest two 140° apart) and 10 Sc at 3.25 to 3.67 Å", "Sc1": "3 Fe (1 at 2.71, 1 at 2.80 and 1 at 2.99 Å), 5 Sc at 3.18 to 3.63 Å and 5 Y at 3.25 to 3.67 Å", "Sc2": "3 Fe (1 at 2.72, 1 at 2.73 and 1 at 3.00 Å), 5 Sc at 3.24 to 3.63 Å and 5 Y at 3.32 to 3.58 Å", "Fe1": "6 Sc (2 at 2.73, 2 at 2.80 and 2 at 3.00 Å) and 3 Y (1 at 2.83, 1 at 3.08 and 1 at 3.16 Å)", "Fe2": "6 Sc (2 at 2.71, 2 at 2.72 and 2 at 2.99 Å) and 3 Y (1 at 2.77, 1 at 2.88 and 1 at 3.53 Å)"}, "shortest_distances_of_other_pairs_Å": {"Fe–Fe": 3.96}, "lowest_mixture_of_other_formulas": [{"formula": "ScFe2", "space_group": "Fd-3m", "share_of_atoms": 0.375, "formation_energy_eV_per_atom": -0.164, "structure_is_from": "the Materials Project"}, {"formula": "Sc", "share_of_atoms": 0.375}, {"formula": "Y", "share_of_atoms": 0.25}], "energy_above_that_mixture_meV_per_atom": 142}, "structure": {"cell": {"a": 5.895, "b": 8.528, "c": 7.368, "beta": 92.69}, "sites": [["Y", "2e", 0.1143, 0.25, 0.0297], ["Y", "2e", 0.3801, 0.25, 0.5398], ["Sc", "4f", 0.1542, 0.5635, 0.3439], ["Sc", "4f", 0.3716, 0.5596, 0.813], ["Fe", "2e", 0.5987, 0.25, 0.8896], ["Fe", "2e", 0.9307, 0.25, 0.3693]], "relaxed_in": "r²SCAN", "before_relaxation": {"source": "a calculated one from the Alexandria database", "space_group": "Pnma", "cell": {"a": 6.879, "b": 8.57, "c": 5.954}, "sites": [["Y", "4c", 0.0423, 0.25, 0.1247], ["Sc", "8d", 0.1717, 0.0661, 0.6606], ["Fe", "4c", 0.3892, 0.25, 0.9359]]}}, "notes_on_the_results": {"notes": ["The crystal's relaxation began in space group Pnma with 16 atoms in the primitive cell, and didn't keep that symmetry.", "The formation energy is relative to hcp Y (ferromagnetic in r²SCAN, unlike the real metal; the moments lower that metal by about 40 meV per Y atom), hcp Sc (ferromagnetic in r²SCAN, unlike the real metal; the moments lower that metal by about 40 meV per Sc atom) and ferromagnetic bcc Fe.", "Against the structure on which the magnetic orders were first compared, the lowest one's relaxation strains the crystal by up to 2.8% and shifts atoms by up to 0.19 Å."]}, "run_times": {"relaxation_and_ground_state": ["The learned potential PET-OMat, first guess at the structure, which DFT may not use (16 atoms): 7 s on 4 vCPUs (Intel Xeon).", "r²SCAN single point, 2 runs (16 atoms): 15 s (120 k-points, light settings) and 22 s (36 k-points, spin-polarised) on 4 vCPUs (AMD EPYC).", "r²SCAN single point, 21 runs (spin-polarised): from 16 s (16 atoms, 144 k-points, light settings) to 3.2 min (32 atoms, 144 k-points) on 16 vCPUs, summing to 14 min.", "r²SCAN relaxation, 6 runs (spin-polarised): from 28 s (16 atoms, 120 k-points, 2 steps) to 85 s (32 atoms, 75 k-points, 9 steps) on 16 vCPUs, summing to 5.4 min.", "r²SCAN single point (16 atoms, 120 k-points, spin-polarised, light settings): 21 s on 16 vCPUs (AMD EPYC).", "r²SCAN single point with band energies (32 atoms, 144 k-points, bands at 126 k-points, spin-polarised): 2.5 min on 16 vCPUs (AMD EPYC).", "Together these used 6.1 vCPU-hours."]}}